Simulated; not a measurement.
{"formula": "Cs2CuPu3O12", "space_group": "C2/m", "property": "magnetic ground state among collinear orders", "method": {"name": "r²SCAN", "program": "dft", "known_error": "On compounds of Ce, Yb and the actinides in our tests, it told rightly whether a magnet has a net moment or is an antiferromagnet in 29 of 41, and gave moments to 30 of 43 that have no magnetic order."}, "notes": ["The moments are spins alone, and a site's is that within a sphere whose radius is about 0.4 of its atom's shortest bond.", "A label such as Pu1 counts that element's sites, in the structure's order.", "The values with spin–orbit coupling rest on a further run, with no atom moved and the spins started along c. All the others leave it out. A small change in an actinide's spin doesn't show that the coupling matters little.", "A partly filled 5f shell has several states in r²SCAN, and a calculation can end in one that is up to 0.1 eV per atom above the lowest, with another gap and another ranking of the magnetic orders. An order of the 5f electrons can distort a crystal far more here than it really does: in our tests it strained a cubic one by 3.5%.", "The moments on plutonium are the spins alone, without the orbital moment, which opposes the spin and is usually as large or larger. The real moments on plutonium, and their order, may be quite different, or they may vanish.", "r²SCAN puts the filled 5f levels of plutonium too high and the empty ones too low, which can close a gap.", "Without a U, r²SCAN can turn an insulating oxide or halide with moments into a metal.", "r²SCAN can give a metal moments that are too large, or that the real one lacks, and can choose the wrong order."], "caution": "Some of these results are doubtful; see the notes after them.", "structure": {"cell": {"a": 12.242, "b": 7.729, "c": 7.599, "beta": 121}, "sites": [["Cs", "4i", 0.3806, 0, 0.6344], ["Cu", "2a", 0, 0, 0], ["Pu", "2c", 0, 0, 0.5], ["Pu", "4e", 0.25, 0.25, 0], ["O", "4i", 0.0759, 0, 0.3494], ["O", "4i", 0.3268, 0, 0.0517], ["O", "8j", 0.1239, 0.1784, 0.0558], ["O", "8j", 0.1255, 0.1972, 0.6873]], "relaxed_in": "r²SCAN", "starting_structure": "a calculated one from the Alexandria database"}, "values": {"magnetic_order": "antiferromagnetic", "kind_of_order_is_decided_in_this_method": true, "net_moment_μB_per_formula_unit": 0.0, "site_moments_μB": {"Cu": [0.6, -0.6], "Pu1": [1.03, -1.03], "Pu2": [1.62, -1.62], "O3": [0.05, -0.05], "O1": [0.05, -0.05], "O4": [0.12, -0.12, 0.02, -0.02], "O2": [0.15, -0.15]}, "with_spin_orbit": {"sizes_of_spin_moments_μB": {"Cu": 0.6, "Pu": {"from": 0.98, "to": 1.45}}}, "without_it_on_the_same_k_points": {"sizes_of_spin_moments_μB": {"Cu": 0.6, "Pu": {"from": 1.03, "to": 1.62}}}, "list_of_orders": [{"order": "Cu opposed to Pu (spins opposed in all of the Cu–Pu pairs at 3.67 Å, none of the Pu–Pu pairs at 3.91 Å and none at 6.20 Å)", "energy_meV_per_magnetic_atom": 0}, {"order": "spins opposed in 2/3 of the Cu–Pu pairs at 3.67 Å, 2/3 of the Pu–Pu pairs at 3.91 Å and 2/3 at 6.20 Å", "energy_meV_per_magnetic_atom": 1.4}, {"order": "spins opposed in 5/6 of the Cu–Pu pairs at 3.67 Å, 1/3 of the Pu–Pu pairs at 3.91 Å and 1/3 at 6.20 Å", "energy_meV_per_magnetic_atom": 9.5}]}, "ground_state": {"method": "r²SCAN", "program": "dft", "energy_above_hull_meV_per_atom": 54}, "notes_on_the_results": {"notes": ["By their coarse meshes of k-points, the list's energies can be several meV off.", "The crystal's relaxation began in space group R-3m with 18 atoms in the primitive cell, and didn't keep that symmetry.", "Spins are parallel out to 3.62 Å, and opposed in half of the Cu–Pu1 pairs at 3.80 Å and in none of the Pu2–Pu2 pairs at 3.86 Å. The spins form (001) layers 3.3 Å apart, two up and two down. The pairs that O bridges at over 140° are Cu–O–Pu at 3.62 Å (143 to 144°), all parallel.", "This is the lowest state found from nine collinear starts. The list's distances and energies, per Cu or Pu atom, are from rougher runs with fewer k-points, on the structure relaxed from parallel spins. The order that ends lowest has 1/6 of Cu–Pu at 3.67 Å, 1/3 of Pu–Pu at 3.91 Å and 1/3 at 6.20 Å opposed. With the two compared states relaxed and with the full k-points, this state lies 40 meV per Cu or Pu atom below the state that parallel spins led to. The order that is lowest in the list ends 40 meV per Cu or Pu atom above this one. Some spins of a parallel start turned over by themselves, so there is no relaxed parallel state to compare with. The list leaves out further states, from +16.0 up.", "This order ends lower than any in the list, after a relaxation that strains the crystal by up to 3.8% and shifts atoms by up to 0.21 Å."]}}